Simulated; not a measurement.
{"formula": "Na5Tb4Si4O16F", "space_group": "I-4", "property": "phonon spectrum", "method": {"name": "harmonic phonons by finite displacements in r²SCAN", "program": "Our DFT code for the forces and phonopy 4.13 for the interpolation, with our own scripts for the force constants and sums", "known_error": "In our tests of r²SCAN on insulators without moments, the highest optical frequency at Γ, without any longitudinal shift, was typically 1.3% from the measured one (91 crystals) and the entropy at 298 K 1.2% (62), with nine in ten within about 6 and 4%, but one soft polar mode was 30% too low."}, "notes": ["The force constants are from frozen waves at 4 distinct wavevectors, on a superlattice that is at least 10 Å across.", "The LO–TO splitting is from Born charges and ε∞ found by perturbation theory in our DFT code with r²SCAN.", "The optical frequencies at Γ are without the shift of the longitudinal modes.", "The sums over the modes are given whether or not the crystal survives to each temperature, and leave out anharmonicity and thermal expansion.", "The sums also lack the part of the 4f electrons that are held in the core.", "An instability between the calculated wavevectors could be missed, as could a weak one to a uniform strain.", "The Debye temperature is that of a Debye spectrum with the same mean frequency, and can lie far from the usual one, which rests on the sound waves.", "The dispersion's lines are in the reciprocal axes of the conventional cell, and run from Γ up to the wave that doubles the primitive cell. A point with * is interpolated, which is least sure for the lowest branches, and can make a real mode imaginary. At ζ = 0 the longitudinal modes have their shift for that direction.", "Wavevectors q are in the reciprocal axes of the conventional cell. After ≡ comes the shortest equivalent one.", "Our tests of these vibrations against measurement had no crystal with a partly filled 4f shell in the core.", "The remaining notes are on the crystal's structure and ground state.", "Tb is calculated as trivalent, with its 4f electrons held in the core, so their moment and levels are left out. Its PAW file is pslibrary's, regenerated with an added f projector that was set by agreement with VASP.", "Tb's filled 4f level can really lie above the anions' bands, and narrow the gap greatly.", "The gap in r²SCAN is usually too narrow, unless a real 4f level lies inside it."], "values": {"has_imaginary_modes": false, "highest_frequency_cm-1": 1040, "optical_frequencies_at_gamma_cm-1": [83, 86, 86, 100, 102, 110, 113, 113, 113, 123, 129, 129, 140, 151, 153, 153, 155, 158, 170, 170, 174, 174, 176, 176, 181, 195, 199, 199, 210, 210, 218, 222, 225, 228, 228, 233, 233, 235, 237, 248, 265, 267, 276, 279, 279, 306, 306, 309, 317, 317, 320, 382, 387, 392, 392, 413, 416, 440, 440, 493, 497, 506, 506, 519, 522, 536, 536, 546, 567, 567, 568, 855, 858, 865, 865, 901, 901, 908, 909, 925, 932, 932, 932, 964, 964, 973, 975], "highest_longitudinal_frequency_at_gamma_cm-1": 1038, "frequencies_at_zone_boundary_cm-1": {"q = (1/2, 1/2, 0)": [50, 51, 72, 72, 82, 94, 99, 102, 106, 107, 115, 116, 122, 128, 132, 133, 138, 141, 152, 154, 160, 168, 169, 172, 175, 180, 181, 187, 187, 196, 198, 203, 209, 219, 221, 225, 231, 232, 236, 240, 243, 256, 260, 268, 270, 272, 289, 295, 302, 307, 307, 314, 336, 339, 379, 381, 393, 401, 413, 415, 435, 438, 493, 496, 514, 518, 521, 527, 539, 539, 560, 566, 570, 572, 855, 857, 867, 870, 898, 908, 908, 916, 927, 928, 933, 933, 963, 975, 987, 1007], "q = (0, 0, 1) ≡ (1, 0, 0)": [63, 71, 71, 71, 79, 92, 101, 101, 101, 114, 114, 114, 116, 140, 140, 141, 143, 145, 145, 153, 154, 167, 167, 169, 169, 176, 179, 188, 188, 199, 199, 205, 205, 207, 207, 215, 234, 238, 244, 244, 256, 264, 266, 267, 267, 274, 286, 295, 295, 298, 314, 315, 337, 337, 378, 387, 387, 406, 410, 410, 430, 436, 499, 499, 505, 514, 527, 527, 532, 541, 568, 568, 570, 572, 857, 857, 867, 868, 886, 906, 906, 916, 927, 927, 929, 934, 975, 975, 981, 1010], "q = (1/2, 0, 1/2)": [66, 81, 87, 92, 94, 102, 104, 111, 112, 116, 120, 124, 127, 136, 138, 141, 143, 150, 153, 156, 163, 168, 171, 175, 179, 182, 193, 198, 203, 207, 209, 214, 222, 224, 228, 233, 237, 244, 250, 256, 259, 270, 271, 278, 282, 285, 292, 297, 297, 301, 303, 305, 307, 312, 384, 386, 391, 398, 409, 420, 427, 438, 500, 501, 505, 507, 527, 534, 535, 542, 545, 555, 556, 566, 859, 860, 860, 861, 897, 899, 903, 906, 933, 934, 938, 946, 957, 983, 987, 1034]}, "dispersion_cm-1": {"(ζ, 0, 0)": {"ζ = 0": [0, 0, 0, 83, 86, 86, 100, 102, 110, 113, 113, 113, 123, 129, 129, 140, 151, 153, 154, 155, 158, 170, 174, 174, 176, 176, 181, 181, 195, 199, 199, 210, 214, 218, 222, 225, 228, 233, 233, 235, 237, 248, 254, 265, 267, 276, 279, 303, 306, 309, 315, 317, 320, 351, 382, 387, 392, 392, 413, 416, 440, 440, 493, 497, 506, 519, 522, 526, 536, 546, 559, 567, 568, 570, 855, 858, 865, 870, 901, 908, 909, 920, 925, 932, 932, 936, 964, 973, 975, 1012], "ζ = 1/2*": [42, 44, 76, 78, 82, 84, 96, 97, 109, 111, 113, 115, 125, 127, 133, 136, 143, 148, 150, 153, 161, 168, 169, 171, 174, 178, 181, 186, 187, 196, 201, 206, 208, 213, 220, 225, 231, 233, 235, 243, 250, 254, 258, 268, 270, 275, 283, 298, 300, 306, 308, 318, 331, 345, 378, 385, 390, 401, 412, 414, 434, 439, 496, 497, 506, 517, 523, 528, 537, 541, 562, 568, 569, 571, 855, 857, 867, 869, 894, 907, 908, 918, 926, 929, 931, 935, 968, 975, 980, 1011], "ζ = 1": [63, 71, 71, 71, 79, 92, 101, 101, 101, 114, 114, 114, 116, 140, 140, 141, 143, 145, 145, 153, 154, 167, 167, 169, 169, 176, 179, 188, 188, 199, 199, 205, 205, 207, 207, 215, 234, 238, 244, 244, 256, 264, 266, 267, 267, 274, 286, 295, 295, 298, 314, 315, 337, 337, 378, 387, 387, 406, 410, 410, 430, 436, 499, 499, 505, 514, 527, 527, 532, 541, 568, 568, 570, 572, 857, 857, 867, 868, 886, 906, 906, 916, 927, 927, 929, 934, 975, 975, 981, 1010]}, "(ζ, ζ, 0)": {"ζ = 0": [0, 0, 0, 83, 86, 86, 100, 102, 110, 113, 113, 113, 123, 129, 129, 140, 151, 153, 154, 155, 158, 170, 174, 174, 176, 176, 181, 181, 195, 199, 199, 210, 214, 218, 222, 225, 228, 233, 233, 235, 237, 248, 254, 265, 267, 276, 279, 303, 306, 309, 315, 317, 320, 351, 382, 387, 392, 392, 413, 416, 440, 440, 493, 497, 506, 519, 522, 526, 536, 546, 559, 567, 568, 570, 855, 858, 865, 870, 901, 908, 909, 920, 925, 932, 932, 936, 964, 973, 975, 1012], "ζ = 1/4*": [31, 32, 58, 80, 83, 86, 98, 100, 105, 111, 115, 115, 124, 129, 133, 137, 145, 146, 151, 157, 159, 170, 170, 174, 176, 177, 180, 185, 189, 197, 200, 207, 210, 220, 223, 226, 229, 230, 233, 237, 245, 252, 255, 268, 269, 271, 285, 300, 303, 306, 312, 316, 328, 347, 381, 382, 393, 397, 413, 415, 438, 439, 493, 497, 510, 519, 521, 527, 537, 543, 560, 566, 570, 571, 855, 857, 866, 870, 899, 908, 909, 918, 925, 930, 933, 935, 963, 975, 981, 1010], "ζ = 1/2": [50, 51, 72, 72, 82, 94, 99, 102, 106, 107, 115, 116, 122, 128, 132, 133, 138, 141, 152, 154, 160, 168, 169, 172, 175, 180, 181, 187, 187, 196, 198, 203, 209, 219, 221, 225, 231, 232, 236, 240, 243, 256, 260, 268, 270, 272, 289, 295, 302, 307, 307, 314, 336, 339, 379, 381, 393, 401, 413, 415, 435, 438, 493, 496, 514, 518, 521, 527, 539, 539, 560, 566, 570, 572, 855, 857, 867, 870, 898, 908, 908, 916, 927, 928, 933, 933, 963, 975, 987, 1007]}, "(0, 0, ζ)": {"ζ = 0": [0, 0, 0, 84, 86, 86, 102, 109, 110, 113, 113, 122, 123, 129, 129, 141, 151, 153, 153, 155, 158, 170, 170, 174, 174, 176, 177, 181, 199, 199, 210, 210, 218, 218, 225, 228, 228, 232, 233, 233, 237, 248, 254, 265, 274, 279, 279, 306, 306, 309, 317, 317, 318, 342, 383, 387, 392, 392, 413, 416, 440, 440, 497, 497, 506, 506, 519, 536, 536, 536, 546, 567, 567, 571, 855, 858, 865, 865, 901, 901, 908, 911, 925, 932, 932, 964, 964, 973, 975, 1038], "ζ = 1/2*": [77, 84, 84, 90, 99, 99, 101, 105, 113, 115, 115, 121, 131, 134, 134, 144, 147, 147, 153, 155, 165, 168, 168, 179, 179, 181, 190, 204, 204, 209, 212, 219, 220, 220, 230, 235, 235, 241, 248, 254, 261, 261, 274, 283, 283, 286, 292, 294, 294, 302, 304, 305, 305, 313, 383, 389, 389, 398, 410, 425, 425, 433, 501, 501, 503, 506, 527, 534, 534, 542, 547, 555, 555, 566, 859, 860, 860, 860, 897, 899, 899, 909, 933, 933, 938, 946, 960, 983, 983, 1036], "ζ = 1": [63, 71, 71, 71, 79, 92, 101, 101, 101, 114, 114, 114, 116, 140, 140, 141, 143, 145, 145, 153, 154, 167, 167, 169, 169, 176, 179, 188, 188, 199, 199, 205, 205, 207, 207, 215, 234, 238, 244, 244, 256, 264, 266, 267, 267, 274, 286, 295, 295, 298, 314, 315, 337, 337, 378, 387, 387, 406, 410, 410, 430, 436, 499, 499, 505, 514, 527, 527, 532, 541, 568, 568, 570, 572, 857, 857, 867, 868, 886, 906, 906, 916, 927, 927, 929, 934, 975, 975, 981, 1010]}}, "density_of_states": {"bin_width_cm-1": 100, "percent_of_modes": [7, 25, 22, 9, 7, 12, 0, 0, 6, 11, 1]}, "mean_frequency_cm-1": 387, "mean_frequency_by_element_cm-1": {"Na": 169, "Tb": 146, "Si": 601, "O": 469, "F": 263}, "debye_temperature_of_the_mean_frequency_K": 742, "widest_gap_cm-1": 282, "branch_groups": [{"branches": 54, "range_cm-1": [0, 351], "kinetic_energy_percent": {"O": 38, "Na": 27, "Tb": 22}}, {"branches": 8, "range_cm-1": [377, 440], "kinetic_energy_percent": {"O": 92}}, {"branches": 12, "range_cm-1": [493, 573], "kinetic_energy_percent": {"O": 76, "Si": 22}}, {"branches": 4, "range_cm-1": [855, 870], "kinetic_energy_percent": {"O": 93}}, {"branches": 11, "range_cm-1": [886, 992], "kinetic_energy_percent": {"O": 60, "Si": 40}}, {"branches": 1, "range_cm-1": [1007, 1040], "kinetic_energy_percent": {"O": 59, "Si": 40}}], "zero_point_energy_meV_per_atom": 71.9, "vibrational_free_energy_meV_per_atom": {"50 K": 72, "100 K": 70, "200 K": 60, "298 K": 43, "600 K": -45, "1000 K": -216}, "vibrational_entropy_J_per_K_mol_atoms": {"50 K": 1.3, "100 K": 5.3, "200 K": 13.6, "298 K": 20.3, "600 K": 34.8, "1000 K": 46.8}, "isochoric_heat_capacity_J_per_K_mol_atoms": {"50 K": 3.2, "100 K": 8.7, "200 K": 15.1, "298 K": 18.5, "600 K": 22.6, "1000 K": 24.0}, "isochoric_specific_heat_at_298_K_J_per_g_K": 0.487, "mean_on_site_force_constant_N_per_m": {"Na": 44, "Tb": 257, "Si": 760, "O": 277, "F": 86}, "rms_displacement_along_one_axis_at_298_K_Å": {"Na": 0.128, "Tb": 0.066, "Si": 0.066, "O": 0.09, "F": 0.102}, "rms_displacement_along_one_axis_at_0_K_Å": {"Na": 0.07, "Tb": 0.03, "Si": 0.04, "O": 0.058, "F": 0.063}, "rms_displacement_by_axis_at_298_K_Å": {"Na": {"c": 0.159, "perpendicular to c": 0.109}, "Tb": {"c": 0.069, "perpendicular to c": 0.064}, "Si": {"c": 0.061, "perpendicular to c": 0.068}, "O": {"c": 0.092, "perpendicular to c": 0.089}, "F": {"c": 0.12, "perpendicular to c": 0.092}}}, "structure": {"cell": {"a": 11.59, "c": 5.411}, "sites": [["Na", "2a", 0, 0, 0], ["Na", "8g", 0.0891, 0.3945, 0.4889], ["Tb", "8g", 0.1157, 0.8177, 0.4761], ["Si", "8g", 0.1036, 0.2471, 0.9891], ["O", "8g", 0.0339, 0.208, 0.7416], ["O", "8g", 0.0486, 0.1853, 0.2313], ["O", "8g", 0.1092, 0.3869, 0.0191], ["O", "8g", 0.2032, 0.7644, 0.0657], ["F", "2b", 0, 0, 0.5]], "relaxed_in": "r²SCAN", "starting_structure": "a calculated one from the Materials Project"}, "ground_state": {"method": "r²SCAN", "program": "our DFT code", "energy_above_hull_meV_per_atom": 0, "magnetic_order_without_4f_moments": "none"}, "notes_on_the_results": {"notes": ["The zone's boundary is listed only where a wave doubles the cell. The softest mode there has 66% of its kinetic energy on Tb and 20% on O, and moves the atoms mostly along c. Na moves furthest."]}, "run_times": {"this_property": ["Our DFT code, r²SCAN single point, 47 runs (30 atoms, 24 k-points): 26 to 36 s each on 4 vCPUs (AMD EPYC), summing to 24 min.", "Our DFT code, r²SCAN single point, 159 runs (60 atoms, 12 k-points): 9 to 29 s each on 16 vCPUs, summing to 43 min.", "Our DFT code, r²SCAN DFPT permittivity and Born charges with their ground state (30 atoms, 24 k-points): 2.0 min on 16 vCPUs (AMD EPYC).", "phonopy, phonon spectrum and thermal properties from given force constants (30 atoms): 14 s on 4 vCPUs (AMD EPYC).", "phonopy, phonon density of states from given force constants (30 atoms): 7 s on 4 vCPUs (AMD EPYC).", "phonopy, phonon dispersion from given force constants (30 atoms): 2 s on 4 vCPUs (AMD EPYC).", "Together these used 14 vCPU-hours."]}}